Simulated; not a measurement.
{"formula": "Bi4Ta2O11", "space_group": "P-1", "property": "surface energy and band edges", "of": {"face": "(0 0 1)", "termination": "half a plane of O, with O at 1.48 Å beneath it as cut"}, "method": {"name": "r²SCAN on a slab, with HSE06 for the band edges that are marked so", "program": "dft", "known_error": "In our tests on ten faces, ionisation energies were on average 0.4 eV off in HSE06 and 0.8 in r²SCAN, and up to 1.1 and 1.7 too low (MgO), and seven faces' affinities 0.3 and 0.4 eV off on average, and up to 0.9 and 1.2; the surface energy is untested."}, "notes": ["The cut leaves half of one plane on each side, and a face that ends in a whole plane can have very different values.", "The cut breaks 3.9 Ta–O (1.97 Å) bonds per nm², for the two new faces together.", "The slab is bare and stoichiometric. A learned potential (PET-OMat) chose its cut and starting positions, from which r²SCAN relaxed it, with its middle held. A reconstruction may have been missed.", "The remaining notes are on the crystal's structure and ground state.", "With spin–orbit coupling a gap in r²SCAN is usually too narrow, so it needn't be nearer the real one than the gap without."], "caution": "The crystal's structure or ground state is in some doubt; see the notes after the results.", "values": {"surface_energy_J_per_m2": 0.53, "ionisation_energy_eV": 6.91, "electron_affinity_eV": 3.62, "ionisation_energy_hse06_eV": 7.44, "electron_affinity_hse06_eV": 3.38, "gap_at_face_eV": 3.29, "tensile_surface_stress_averaged_over_directions_N_per_m": 0.4, "outer_atoms_move_out_from_slab_middle_A": {"O": 0.06}}, "structure": {"cell": {"a": 6.613, "b": 7.668, "c": 9.942, "alpha": 79.01, "beta": 89.57, "gamma": 89.87}, "sites": [["Bi", "2i", 0.0679, 0.0488, 0.3169], ["Bi", "2i", 0.1096, 0.5459, 0.3317], ["Bi", "2i", 0.2491, 0.8732, 0.023], ["Bi", "2i", 0.2644, 0.3749, 0.0196], ["Ta", "2i", 0.4105, 0.2024, 0.6906], ["Ta", "2i", 0.4155, 0.703, 0.6865], ["O", "2i", 0.0408, 0.0875, 0.1049], ["O", "2i", 0.0947, 0.6131, 0.118], ["O", "2i", 0.1316, 0.2576, 0.651], ["O", "2i", 0.1315, 0.6565, 0.673], ["O", "2i", 0.2832, 0.2691, 0.2623], ["O", "2i", 0.2862, 0.8542, 0.2629], ["O", "2i", 0.3428, 0.9464, 0.713], ["O", "2i", 0.3884, 0.1754, 0.8947], ["O", "2i", 0.4123, 0.6335, 0.9014], ["O", "2i", 0.4821, 0.4537, 0.685], ["O", "2i", 0.4941, 0.7823, 0.4998]], "relaxed_in": "r²SCAN", "starting_structure": "a calculated one from the Materials Project", "slab": {"atoms": 102, "thickness_A": 29.3, "surface_cell": {"a": 6.61, "b": 7.67, "gamma": 89.9}}}, "ground_state": {"method": "r²SCAN", "program": "dft", "energy_above_hull_meV_per_atom": 0, "magnetic_order": "none"}, "notes_on_the_results": {"notes": ["The values leave out spin–orbit coupling, which takes the crystal's gap from 3.29 to 2.91 eV, and can move both band edges.", "The remaining notes are on the crystal's structure and ground state.", "The ground state's band edges weren't searched for again with spin–orbit coupling, so its gap with that may be too wide.", "Without spin–orbit coupling, a wide gap in r²SCAN of an oxide of Bi is typically within about 10% of the measured edge of absorption."]}, "run_times": {"this_property": ["The learned potential PET-OMat, first guess at the structure, which DFT may not use (34 atoms): 13 s on 4 vCPUs (AMD EPYC).", "The learned potential PET-OMat, screening and relaxations of candidate slabs, 4 runs: from 79 s (at most 128 atoms, 1 face) to 9.7 min (at most 128 atoms, 13 faces) on 16 vCPUs, summing to 18 min.", "r²SCAN relaxation in a fixed cell, 6 runs (cell with vacuum): from 40 s (68 atoms, 6 k-points, 10 steps) to 2.8 min (102 atoms, 6 k-points, 10 steps) on 16 vCPUs, summing to 8.6 min.", "r²SCAN relaxation in a fixed cell (68 atoms, 9 k-points, cell with vacuum, 12 steps): 5 s on one H100 GPU.", "r²SCAN single point, 4 runs: from 16 s (34 atoms, 30 k-points) to 69 s (68 atoms, 6 k-points, cell with vacuum) on 4 vCPUs, summing to 3.0 min.", "r²SCAN single point, 8 runs (cell with vacuum): from 17 s (68 atoms, 4 k-points) to 62 s (102 atoms, 12 k-points) on 16 vCPUs, summing to 4.3 min.", "r²SCAN single point (102 atoms, 12 k-points, cell with vacuum): 5 s on one H100 GPU.", "r²SCAN single point with band energies (102 atoms, 6 k-points, bands at 17 k-points, cell with vacuum): 6 s on one H100 GPU.", "r²SCAN single point with band energies, 3 runs: from 10 s (34 atoms, 18 k-points, bands at 1 k-point) to 1.8 min (102 atoms, 12 k-points, bands at 17 k-points, cell with vacuum) on 16 vCPUs, summing to 3.6 min.", "r²SCAN single point with band energies (34 atoms, 18 k-points, bands at 1 k-point): 15 s on 4 vCPUs (AMD EPYC 9R45).", "HSE06 single point with band energies (34 atoms, 18 k-points, bands at 2 k-points): 86 s on 16 vCPUs (Intel Xeon).", "HSE06 single point (68 atoms, 4 k-points, cell with vacuum): 25 min on 32 vCPUs (AMD EPYC).", "HSE06 single point, 2 runs (68 atoms, 4 k-points, cell with vacuum): 82 min to 1.7 h each on 16 vCPUs (AMD EPYC).", "Together these used 72 vCPU-hours and 15 s of an H100.", "These runs were for 4 cuts of its faces together."]}}